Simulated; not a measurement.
{"formula": "KLiSiAs2", "space_group": "C2/m", "property": "relaxed structure and formation energy", "method": {"name": "r²SCAN", "program": "dft", "known_error": "On compounds other than oxides and halides in our tests, it missed measured formation enthalpies by 0.06 eV per atom and volumes by 1.6% on average. Its competing phases and elements may have used any of our builds. Put on one zero, their energies agreed within 0.13 meV per atom in nine of ten, but about one magnetic run in fifty ended in another state."}, "notes": ["A learned potential took the relaxation's first steps, and DFT finished it. No distortion of lower symmetry was looked for, except any that an order of spins or orbitals brings, so the crystal may be unstable against one.", "The hull is built from a list of measured and predicted phases of these elements, in the same method. Most of those were relaxed by a learned potential and then loosely by DFT, which in a few left the potential's cell as it was.", "A label such as As1 counts that element's sites, in the structure's order.", "Our list of phases has no other structure of this formula, so none was compared."], "caution": "Some of these results are doubtful; see the notes after them.", "values": {"formation_energy_eV_per_atom": -0.544, "energy_above_hull_meV_per_atom": 24, "cohesive_energy_eV_per_atom": 3.11, "band_gap_eV": 0.23, "gap_is_direct": false, "least_direct_gap_eV": 0.38, "density_g_per_cm3": 3.19, "volume_Å3_per_atom": 23.31, "magnetic_order": "none", "dimensions_of_bonding": 3, "is_polar": false, "nearest_neighbours_Å": {"Si–As": 2.34, "Li–As": 2.47, "K–As": 3.36}, "neighbours": {"K": "7 As at 3.36 to 3.77 Å and 2 Li at 3.71 Å", "Li": "4 As (2 at 2.47, 1 at 2.57 and 1 at 2.59 Å) and 2 Si at 2.86 Å [LiAs₄ tetrahedron, angles 105 to 123°]", "Si": "4 As (1 at 2.34, 1 at 2.38 and 2 at 2.45 Å) and 2 Li at 2.86 Å [SiAs₄ tetrahedron, angles 97 to 115°]", "As1": "2 Si at 2.34 and 2.38 Å, 3 Li (2 at 2.47 and 1 at 2.59 Å) and 2 K at 3.36 Å", "As2": "2 Si at 2.45 Å, 1 Li at 2.57 Å and 5 K (2 at 3.45, 1 at 3.50 and 2 at 3.77 Å)"}, "shortest_distances_of_other_pairs_Å": {"Li–Li": 2.98, "Si–Si": 3.14, "K–K": 3.91, "K–Si": 3.94}, "lowest_mixture_of_other_formulas": [{"formula": "K2SiAs2", "space_group": "Ibam", "share_of_atoms": 0.385, "formation_energy_eV_per_atom": -0.589, "structure_is_from": "the Materials Project"}, {"formula": "Li5SiAs3", "space_group": "P2_1/c", "share_of_atoms": 0.36, "formation_energy_eV_per_atom": -0.689, "structure_is_by_analogy": true}, {"formula": "KSi3As3", "space_group": "Pbam", "share_of_atoms": 0.194, "formation_energy_eV_per_atom": -0.335, "structure_is_from": "the Materials Project"}, {"formula": "K3As7", "space_group": "Pbca", "share_of_atoms": 0.061, "formation_energy_eV_per_atom": -0.462, "structure_is_from": "the Materials Project"}], "energy_above_that_mixture_meV_per_atom": 24}, "structure": {"cell": {"a": 13.352, "b": 3.912, "c": 10.343, "beta": 120.34}, "sites": [["K", "4i", 0.1776, 0, 0.137], ["Li", "4i", 0.3469, 0, 0.575], ["Si", "4i", 0.0259, 0, 0.6659], ["As", "4i", 0.1509, 0, 0.5688], ["As", "4i", 0.4556, 0, 0.1816]], "relaxed_in": "r²SCAN", "before_relaxation": {"source": "a calculated one from the Alexandria database", "space_group": "C2/m", "cell": {"a": 13.434, "b": 3.959, "c": 10.431, "beta": 119.91}, "sites": [["K", "4i", 0.1793, 0, 0.1383], ["Li", "4i", 0.3472, 0, 0.5759], ["Si", "4i", 0.0251, 0, 0.6661], ["As", "4i", 0.151, 0, 0.5684], ["As", "4i", 0.4571, 0, 0.1816]]}}, "notes_on_the_results": {"notes": ["With a gap as narrow as this crystal's, r²SCAN can put the wrong valley lowest, as it does in Ge.", "Through its 4 As, Li shares edges with 2 Li and 2 Si, and corners with 2 Li (Li–As–Li 105°) and 4 Si. Through its 4 As, Si shares edges with 2 Li and 1 Si, and corners with 4 Li and 2 Si (Si–As–Si 106°). That count leaves out K.", "The formation energy is relative to bcc K, bcc Li, diamond Si and black As (not its usual form).", "No moments survive from a start with parallel spins.", "The band gap is indirect, from the zone-boundary point k = (1, 0, −0.5) to Γ. The least direct gap lies at the zone-boundary point k = (1, 0, 0). Here k is in the reciprocal axes of the conventional cell.", "In r²SCAN, a gap as narrow as this crystal's is often half the real one, or less."]}, "run_times": {"relaxation_and_ground_state": ["The learned potential PET-MAD, first guess at the structure, which DFT may not use (10 atoms): 10 s on 4 vCPUs (AMD EPYC).", "r²SCAN single point, 4 runs (10 atoms): from 8 s (54 k-points, light settings) to 16 s (180 k-points) on 4 vCPUs (Intel Xeon), summing to 50 s.", "r²SCAN relaxation (10 atoms, 108 k-points, 6 steps): 5 s on 16 vCPUs (AMD EPYC).", "r²SCAN single point with band energies (10 atoms, 108 k-points, bands at 158 k-points): 12 s on 16 vCPUs (Intel Xeon).", "r²SCAN single point with band energies, 3 runs (10 atoms, 108 k-points): from 12 s (bands at 10 k-points) to 15 s (bands at 28 k-points) on 4 vCPUs (Intel Xeon), summing to 39 s.", "Together these used 11 vCPU-minutes."]}}